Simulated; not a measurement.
{"formula": "TlSn2VBr8", "space_group": "P-1", "property": "refractive index and optical absorption", "method": {"name": "r²SCAN+U+rVV10 by independent particles, moved to HSE06's gap, without excitons, local fields, phonons or spin–orbit coupling", "program": "dft", "known_error": "We have no test on magnets, and in our tests on 54 other crystals with direct gaps over 1.2 eV, it missed the refractive index measured below the gap by 3% on average."}, "notes": ["In a magnet one shift for all transitions is crude, and those within an ion's own shell, which colour many such crystals, are missing. If p, d or f levels of Tl form a band edge, spin–orbit coupling mixes them, which can brighten a weak or forbidden transition, though not one that parity forbids, and can shrink the spread between polarisations.", "HSE06 can hold up moments and open a false gap in a compound that is really a metal, as many with one d electron or a mixed valence are.", "The onsets share the error of HSE06's gap. In our tests on 44 magnetic insulators of 3d metals, HSE06 missed the measured gap, mostly an edge of absorption, by 0.7 eV on average, and was usually too wide.", "Coordinates of k are in the reciprocal axes of the conventional cell.", "The remaining notes are on the crystal's structure and ground state.", "In our tests on five chlorides and bromides, the gap in r²SCAN with a U was up to 1.5 eV too narrow.", "r²SCAN+U+rVV10 can choose the wrong magnetic order, or give one to a crystal that really has none."], "caution": "Some of these results are doubtful; see the notes after them.", "structure": {"cell": {"a": 6.843, "b": 6.844, "c": 8.543, "alpha": 89.9, "beta": 71.5, "gamma": 98.01}, "sites": [["Tl", "1a", 0, 0, 0], ["Sn", "2i", 0.3534, 0.4466, 0.2681], ["V", "1b", 0, 0, 0.5], ["Br", "2i", 0.103, 0.7054, 0.6134], ["Br", "2i", 0.2238, 0.2184, 0.6331], ["Br", "2i", 0.2513, 0.5506, -0.0048], ["Br", "2i", 0.3262, 0.0371, 0.2288]], "relaxed_in": "r²SCAN+U+rVV10 (U = 1 eV on V)", "starting_structure": "a calculated one from the Alexandria database"}, "values": {"refractive_index_at_long_wavelengths": 2.19, "electronic_permittivity": 4.8, "refractive_index_at_589_nm": 2.36, "refractive_index_at_589_nm_by_polarisation": {"at 39° from a": 2.24, "at 21° from c": 2.37, "at 30° from b": 2.46}, "birefringence_at_long_wavelengths": 0.129, "birefringence_at_589_nm": 0.221, "abbe_number": null, "onset_of_direct_absorption_at_1_per_μm_eV": 2.2, "onset_above_band_gap_eV": 0.17, "onset_of_direct_absorption_at_10_per_μm_eV": 4.01, "direct_absorption_at_589_nm_per_μm": 0.31, "efficiency_of_an_ideal_solar_cell_0.5_μm_thick_by_direct_absorption_percent": 16.5}, "ground_state": {"method": "r²SCAN+U+rVV10", "program": "dft", "energy_above_hull_meV_per_atom": 54, "magnetic_order": "ferromagnetic", "kind_of_order_is_decided_in_this_method": false}, "notes_on_the_results": {"notes": ["Every transition is moved up by 0.95 eV, which makes the least direct gap 2.06 eV, as in HSE06. The band gap in HSE06 is 2.03 eV, and without a phonon or the flip of a spin nothing is absorbed between the two.", "The transition across r²SCAN+U+rVV10's least direct gap, at a point near k = (0.08, 0.03, 0.38), is weak: its Kane energy 2|p|²/m is 0.02 eV, as a mean over polarisations. The first transition at that point whose mean Kane energy is 1 eV or more lies 2.79 eV higher.", "Some polarisation reaches 1 per μm at 2.13 eV, and at 2.81 eV all of them do, a spread of 0.68 eV. The first polarisation lies at 30° from b and the last at 48° from a, 89° apart.", "Up to 9 eV, the mean ε₂, smoothed by 0.1 eV, has peaks of 0.73 at 2.7 eV and 8.5 at 5.9 eV.", "Light of 589 nm lies above the direct gap, so the index there is the real part of a complex one, which we haven't tested and which can change fast with the wavelength. The mean index rises by 0.1090 from 656 to 486 nm, for an Abbe number of 12.5, which doesn't count, since the crystal absorbs at or near those wavelengths.", "Sunlight (AM1.5G) offers 13.9 mA/cm² above the band gap of 2.03 eV, of which a film 500 nm thick on a mirror, with no reflection at its front, absorbs 10.4. With only the radiative loss of a perfect absorber with that gap, a film's efficiency would be 16.5%.", "The remaining notes are on the crystal's structure and ground state.", "The crystal's relaxation moved far from the starting structure.", "The magnetic order is undecided, since the lowest states are too close to rank with confidence.", "The gap depends on the order: in r²SCAN+U+rVV10 and on the same k-points, another state, with opposed spins and no net moment, has a gap that is 0.12 eV wider."]}, "run_times": {"this_property": ["HSE06 single point with band energies (12 atoms, 18 k-points, bands at 9 k-points, spin-polarised): 34 s on 16 vCPUs (AMD EPYC).", "r²SCAN+U+rVV10 single point with independent-particle optics (12 atoms, 120 k-points, 60-point k-mesh for the optics, 127 bands, k·p interpolation between the k-points, spin-polarised): 54 s on 16 vCPUs (AMD EPYC).", "r²SCAN+U+rVV10 single point with independent-particle optics (12 atoms, 120 k-points, 1 k-point for the optics, 25 empty bands, spin-polarised): 75 s on 16 vCPUs (AMD EPYC).", "Together these used 43 vCPU-minutes."]}}